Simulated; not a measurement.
{"formula": "RbInS2", "space_group": "C2/c", "property": "the gap and the moments in HISS, a hybrid with two range separations", "method": {"name": "a middle-range hybrid, starting from the crystal as relaxed in r²SCAN+rVV10", "program": "dft", "run_in": "HISS", "in_general": "HISS has exact exchange only at middle range (Lucero et al., 2012). Spin–orbit coupling and zero-point motion are left out. Allowing for those, in our tests it usually beat HSE06 in main-group semiconductors above 1.5 eV (tetrahedral ones mostly within 0.3), copper and silver halides, and wide-gap ionic crystals, though there it stays too narrow. Narrower gaps were too wide, and transition-metal oxides' by up to 3 eV. The DFT code gives the levels and the moments, and our own scripts find the band edges among them.", "caveats": ["The authors of HISS fitted its three parameters partly to the band gaps of a small set of solids, and this crystal may have been among them."]}, "notes": ["The DFT code calculated the crystal as relaxed in r²SCAN+rVV10, with no atom moved, in HISS, which has exact exchange only at middle range, on PBE: at most 36%, where two electrons are 0.8 Å apart, and none where they meet or are far apart."], "structure": {"cell": {"a": 11.079, "b": 11.079, "c": 15.595, "beta": 100.26}, "sites": [["Rb", "8f", 0.035, 0.1876, 0.3874], ["Rb", "8f", 0.2156, 0.4384, 0.1133], ["In", "8f", 0.1017, 0.1882, 0.6594], ["In", "8f", 0.1469, 0.4367, 0.8408], ["S", "4e", 0, 0.428, 0.25], ["S", "4e", 0, 0.9471, 0.25], ["S", "8f", 0.0467, 0.3129, 0.9391], ["S", "8f", 0.2031, 0.0627, 0.5623], ["S", "8f", 0.2404, 0.1878, 0.2495]], "relaxed_in": "r²SCAN+rVV10", "starting_structure": "a measured one from the Crystallography Open Database"}, "values": {"band_gap_by_HISS_in_eV": 3.77, "excess_of_the_least_direct_gap_over_the_band_gap_by_HISS_in_eV": 0}, "notes_on_the_results": {"notes": ["Band gap (HISS): 3.77 eV, direct, at Γ. r²SCAN+rVV10's own gap is 2.69 eV, and direct."]}, "run_times": {"this_calculation": ["HISS single point with band energies (32 atoms, 9 k-points, bands at 6 k-points): 3.9 min on 32 vCPUs (AMD EPYC)."]}}